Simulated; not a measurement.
{"formula": "Sr2SnO4", "space_group": "Cmce", "property": "Bader charges", "method": {"name": "r²SCAN, with Bader's analysis of the density", "program": "our DFT code", "known_error": "In our tests on over 100 crystals, our DFT code's and VASP's mean charges of an element differed by 0.01 e in the median, and by about 0.3 e at most, in perchlorates, where our DFT code's match a calculation with all the electrons."}, "notes": ["A Bader charge is not an oxidation state: in a salt it's usually smaller, and in an alloy it also counts how the atoms share the space.", "Our own script averages the atoms' charges, and gives any maximum of the density on a bond between two like atoms of a non-metal or metalloid to those atoms.", "The values leave out spin–orbit coupling.", "The remaining notes are on the crystal's structure and ground state.", "The gap in r²SCAN is typically 20 to 30% too narrow, by our tests."], "structure": {"cell": {"a": 5.718, "b": 12.535, "c": 5.807}, "sites": [["Sr", "8f", 0, 0.1469, 0.4873], ["Sn", "4a", 0, 0, 0], ["O", "8e", 0.25, 0.4833, 0.25], ["O", "8f", 0, 0.1628, 0.0468]], "relaxed_in": "r²SCAN", "starting_structure": "a calculated one from the Materials Project"}, "values": {"mean_charges_e": {"Sr": 1.6, "Sn": 2.55, "O": -1.44}, "mean_basin_volumes_Å3": {"Sr": 17.1, "Sn": 9.4, "O": 15.1}}, "ground_state": {"method": "r²SCAN", "program": "our DFT code", "energy_above_hull_meV_per_atom": 0, "magnetic_order": "none"}, "run_times": {"this_property": ["Our DFT code, r²SCAN single point with Bader charges (14 atoms, 200 k-points): 8 s on 4 vCPUs (AMD EPYC)."]}}